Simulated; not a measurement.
{"formula": "PdAgAl2", "space_group": "P4/mmm", "property": "electric field gradients and quadrupole couplings", "method": {"name": "r²SCAN", "program": "our DFT code", "known_error": "In our tests on 74 crystals, 83 quadrupole couplings of various elements lay typically 10% from the measured ones, and within 25% four times in five, though small ones can be far off."}, "notes": ["The gradients are for atoms at rest. Vzz is the tensor's principal value of largest size. A coupling is the size of eQVzz/h, for the isotope's tabulated quadrupole moment Q (Stone, IAEA, INDC(NDS)-0833, 2021).", "The gradient at Pd is what is left of large parts that cancel. In our repeats of gradients over 0.3 × 10²¹ V/m² that passed our other checks, our DFT code's and VASP's sizes differed by over a quarter at 3 of 36 sites of Pd and 12 of 55 of Pt."], "caution": "Some of these results are doubtful; see the notes after them.", "values": {"sites": {"Pd": {"Vzz_1e21_V_per_m2": -0.54, "asymmetry": 0.0, "isotope": "105Pd", "quadrupole_coupling_size_MHz": 8.6, "highest_NQR_line_MHz": 2.58}, "Ag": {"Vzz_1e21_V_per_m2": 0.99, "asymmetry": 0.0}, "Al": {"Vzz_1e21_V_per_m2": -0.66, "asymmetry": 0.83, "Vzz_axis": "at right angles to c", "isotope": "27Al", "quadrupole_coupling_size_MHz": 2.35, "highest_NQR_line_MHz": 0.639}}}, "structure": {"cell": {"a": 4.374, "c": 3.138}, "sites": [["Pd", "1a", 0, 0, 0], ["Ag", "1c", 0.5, 0.5, 0], ["Al", "2e", 0, 0.5, 0.5]], "relaxed_in": "r²SCAN", "starting_structure": "a calculated one from the Alexandria database"}, "ground_state": {"method": "r²SCAN", "program": "our DFT code", "energy_above_hull_meV_per_atom": 84, "magnetic_order": "none"}, "notes_on_the_results": {"notes": ["By Löwdin's projections, Al's p orbital along the axis of Vzz holds 0.81 electrons, and the two across it 0.82 each on average. These counts move charge from anions to cations, so they compare only between sites with like neighbours, and to about 0.03 electron. In our tests an imbalance of under 0.2 electron followed the gradient poorly.", "At Pd and Ag, a coarser mesh of k-points may change the gradient by up to a quarter, or by 0.04 × 10²¹ V/m² where it is small.", "Where the asymmetry is near 1, Vzz's sign and axis say little."]}, "run_times": {"this_property": ["Our DFT code, r²SCAN single point with electric field gradients (4 atoms, 16,200 k-points): 21 s on 16 vCPUs (Intel Xeon).", "Our DFT code, r²SCAN single point with electric field gradients (4 atoms, 6,084 k-points): 15 s on 4 vCPUs (Intel Xeon).", "Our DFT code, r²SCAN single point (4 atoms, 3,388 k-points): 14 s on 4 vCPUs (Intel Xeon).", "Together these used 7.5 vCPU-minutes."]}}